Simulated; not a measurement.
{"title": "Diffusion of Ir through β-Ta, as an interstitial", "series": ["Guests in β-Ta, between the sites", "Ir in elemental metals, between the sites"], "method": "Plane-wave PAW DFT in our DFT code, in a neutral periodic cell of the ideal crystal, of fixed size, at 0 K, with no zero-point energy or spin–orbit coupling. The learned potential PET-OMat-S 1.0 proposed starting structures, and gives none of the values. r²SCAN relaxed them with quicker settings: a 2×2×2 k-mesh, a smearing of 0.2 eV, coarser grids, larger cores for a host's late metals, and plane waves that fade out around 390 eV. r²SCAN's energies are single points at those structures, on a 5×5×5 mesh (interpolated from a coarser one) with that cutoff at 570 eV and a search for lower electronic and magnetic states, and are extrapolated from a smearing of 0.1 eV to none. PBEsol, RPBE and optB86b-vdW gave single points on the coarse mesh, with spin only where r²SCAN has moments and with those structures stretched to each one's own lattice, and take r²SCAN's correction for the mesh. Tantalum has 13 valence electrons.", "search": "The potential found 17 forms and tried 104 paths between them. r²SCAN then made 25 relaxations, screened the saddles that could matter by single points, and made 22 climbing-image elastic bands, from bent starts. No saddle's vibrations were calculated. The search lets the guest push out a host atom that stays near, but adds no other defect to the ideal crystal. This is diffusion through the perfect lattice, while in a real film grain boundaries are often much faster.", "definitions": "The migration barrier is the highest saddle of the lowest path found on which the guest can travel without end, over the defect's lowest form. The highest saddle over the guest's own element is the solution energy plus the barrier. The guest comes from face-centred cubic Ir. A relaxation volume is by how much the defect would swell the crystal at a fixed shape (which the bulk modulus also assumes), and directions are on the conventional cell's three axes.", "known_errors": "Against measurements, the main method's activation energies, by the lower of both routes, were 24% off on average (0.28 eV, and at worst 56% too low, for Ni in Zr) for 5 fast diffusers in Ti and Zr. Differences between guests in one host were off by 0.26 eV, which is 26% of their mean size, and 6 of the 6 over 0.3 eV had the right sign. That misses our mark for the values. The barrier wasn't checked apart from the other terms. In tests, a final mesh 1.6 times as dense moved 9 barriers by 0.01 eV on average (0.4% of their size, and 0.03 eV at most), and 21 vacancies' formation energies by 0.03 eV on average (1.4% of their size, and 0.13 eV at most). Cells of twice the size moved 14 barriers by 0.09 eV on average (3.0% of their size, and 0.39 eV at most), and 12 vacancies' formation energies by 0.07 eV on average (2.3% of their size, and 0.29 eV at most). VASP in our DFT code's place moved 7 barriers by 0.01 eV on average (0.3% of their size, and 0.02 eV at most), and 4 vacancies' formation energies by 0.01 eV on average (0.3% of their size, and 0.02 eV at most). The search can miss a lower path or form. Of 53 routes that a test searched again, twice as hard and with other potentials, 4 ended with a saddle or a resting form over 0.1 eV lower, and 2 with one that much higher, by up to 23% of the barrier. ", "host": {"name": "β-Ta", "structure": "σ type (the β phase)", "space_group": "P4_2/mnm (136)", "r²SCAN lattice constants, Å": [10.209, 10.209, 5.304], "r²SCAN bulk modulus, GPa": 203, "supercell": "120 sites, at least 14.44 Å from their images"}, "values": {"migration barrier, eV": {"r²SCAN": 0.93, "PBEsol": 0.87, "RPBE": 0.85, "optB86b-vdW": 0.82}, "solution energy, eV": {"r²SCAN": 1.54, "PBEsol": 1.73, "RPBE": 1.54, "optB86b-vdW": 1.61}, "highest saddle over the guest's own element, eV": {"r²SCAN": 2.47, "PBEsol": 2.6, "RPBE": 2.39, "optB86b-vdW": 2.43}, "highest saddle over the guest on a host's site, eV": {"r²SCAN": 4.54, "PBEsol": 4.52, "RPBE": 4.27, "optB86b-vdW": 4.35}, "directions": "That barrier is for travel along [0 0 1] or any equivalent.", "migration barrier in all three dimensions, eV": {"r²SCAN": 1.21, "PBEsol": 1.15, "RPBE": 1.18, "optB86b-vdW": 1.15}, "agreement": "r²SCAN, PBEsol, RPBE and optB86b-vdW put the migration barrier from 0.82 to 0.93 eV, a spread of 12% of r²SCAN's value."}, "rates": {"about": "Each is log₁₀ of a rate in s⁻¹, as ν exp(−E/kT) with that functional's energy. ν is 1.5 THz, the frequency in a sine-shaped well of the limiting hop's r²SCAN height, length and mass. That leaves out the entropy and the number of equivalent hops, which can add two or more decades, and an error of 0.1 eV is 0.75 decades at 400 °C.", "one interstitial's passages over the highest saddle": {"100 °C": {"r²SCAN": -0.3, "PBEsol": 0.5, "RPBE": 0.8, "optB86b-vdW": 1.0}, "400 °C": {"r²SCAN": 5.3, "PBEsol": 5.7, "RPBE": 5.9, "optB86b-vdW": 6.0}, "800 °C": {"r²SCAN": 7.8, "PBEsol": 8.1, "RPBE": 8.2, "optB86b-vdW": 8.3}}}, "the lowest form, in r²SCAN": {"form": "The guest lies off the sites, 1.75 Å from the nearest.", "guest's nearest atoms' distances, Å": {"Ta": [2.35, 2.44, 2.44, 2.57, 2.58]}, "guest's Bader charge, e": -2.1, "guest's Bader volume, Å³": 21.7, "guest's moment, μB": 0.0, "relaxation volume, Å³": 20.1, "atoms around the guest (x y z from it, Å)": "Ta 1.67 -1.66 0.00; Ta -1.31 1.33 1.57; Ta -1.31 1.33 -1.57; Ta -1.41 -2.15 0.00; Ta 2.15 1.42 0.00; Ta -0.35 -1.59 2.61; Ta -0.35 -1.59 -2.61; Ta 1.60 0.36 2.61; Ta 1.60 0.36 -2.61; Ta -3.47 0.13 0.00; Ta -0.12 3.49 0.00"}, "the highest saddle, in r²SCAN": {"on a hop in which": "the guest moves 2.36 Å and an atom of Ta moves 1.94 Å", "guest's nearest atoms' distances, Å": {"Ta": [2.44, 2.47, 2.5, 2.51, 2.75, 2.76, 3.09]}, "guest's Bader charge, e": -1.99, "guest's Bader volume, Å³": 22.0, "guest's moment, μB": 0.0, "relaxation volume, Å³": 22.1, "atoms around the guest (x y z from it, Å)": "Ta 1.71 -1.72 -0.22; Ta -0.91 0.90 -2.10; Ta 0.44 1.90 1.57; Ta -1.90 -0.44 1.57; Ta 1.98 1.28 -1.42; Ta -1.28 -1.99 -1.42; Ta 1.23 -1.24 2.55; Ta 1.22 -1.23 -2.76; Ta 3.11 0.95 1.27; Ta -0.96 -3.11 1.27"}, "path": {"about": "Energies here are r²SCAN's with the quicker settings, over form A, which is the lowest with the final ones. These hops can be repeated without end, and each round advances the guest by 5.3 Å along [0 0 1] on average.", "forms": {"A": {"energy, eV": 0.0, "form": "The guest lies off the sites, 1.75 Å from the nearest."}, "B": {"energy, eV": 0.02, "form": "The guest lies off the sites, 1.87 Å from the nearest."}, "C": {"energy, eV": 0.57, "form": "The guest is on a site of Ta, 0.6 Å from its centre. Empty or shared site: Ta (3.4 Å from the guest). An atom of Ta (2.5 Å from the guest) lies off the sites, 2.45 Å from an atom of Ta. An atom of Ta (4.0 Å from the guest) lies off the sites, 2.45 Å from an atom of Ta."}, "D": {"energy, eV": 0.79, "form": "The guest is on a site of Ta, 0.2 Å from its centre. Empty or shared sites: Ta (3.1 Å from the guest), Ta (3.1 Å from the guest). An atom of Ta (2.7 Å from the guest) lies off the sites, 2.5 Å from an atom of Ta. An atom of Ta (2.7 Å from the guest) lies off the sites, 2.5 Å from an atom of Ta. An atom of Ta (4.0 Å from the guest) lies off the sites, 2.43 Å from an atom of Ta."}}, "hops": [{"from": "B", "to": "C", "in which": "the guest moves 2.36 Å and an atom of Ta moves 1.94 Å", "top, eV": 0.89}, {"from": "C", "to": "D", "in which": "an atom of Ta moves 1.23 Å and an atom of Ta moves 1.0 Å", "top, eV": 0.8}, {"from": "D", "to": "C", "in which": "an atom of Ta moves 1.23 Å and an atom of Ta moves 1.0 Å", "top, eV": 0.8}, {"from": "C", "to": "B", "in which": "the guest moves 2.36 Å and an atom of Ta moves 1.94 Å", "top, eV": 0.89}]}, "run_times": ["r²SCAN relaxation of the perfect supercell, in our DFT code (120 atoms): 214 s on 16 vCPUs (AMD EPYC).", "r²SCAN single points at the full cutoff, on the fine mesh with a search for lower electronic states, and on the coarse mesh, in our DFT code, 8 runs (120 to 121 atoms): 60 to 69 s each on one H100.", "single points in PBEsol, RPBE, optB86b-vdW, in our DFT code, 2 runs (120 to 121 atoms): 14 to 78 s each on one H100.", "relaxations of a reference crystal or molecule in each functional, in our DFT code, 6 runs (1 to 30 atoms): 8 to 292 s each on 8 vCPUs (AMD EPYC, AMD EPYC 9755).", "a search for forms and paths with the learned potential PET-OMat-S 1.0, which only proposes structures (121 atoms): 1,594 s on 8 vCPUs (AMD EPYC).", "a stretch of the search for the lowest path, which is many r²SCAN relaxations and elastic bands, in our DFT code (121 atoms): 1,452 s on one H100."]}